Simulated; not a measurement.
{"series": "Ions by the loss of NMe2 from Rh(NMe2)ₙ, in the gas", "what_changes": "the number of NMe2 ligands, n", "about": "These values are gathered from the members' own records, and the series may have further members that aren't given here. A pair of members is compared in the methods that have both. The methods disagree on it if two put it in opposite orders, each by more than any stated margin, and it's otherwise too close to tell if one is within that margin. Signs are counted likewise. A percentage is null where the mean size is within the margin. Agreement between methods doesn't show that they're right.", "quantities": [{"quantity": "the threshold at 0 K of dissociative attachment, with the electron on what is lost, in eV", "methods_and_checks": ["A threshold is the least energy that an electron has to bring for the parts at rest, with no barrier or resonance calculated, and a negative one means that the step gives out energy. Single points in PySCF, in a triple-zeta basis with diffuse functions (quadruple zeta for CCSD(T)), on ωB97X-D3(BJ) structures, with a shared spin–orbit shift and, unless the value is vertical, zero-point energy. A member may never have been made. Each ion has the lowest form that any start reached. Other isomers weren't searched for, and may lie lower. Thresholds of attachment aren't checked against measurements."], "members": [{"member": "e⁻ + Rh(NMe2) → Rh + NMe2⁻", "note": "The doublet of Rh lies too close to its quartet to be sure of its spin. One determinant may give only part of the spin–orbit lowering of the free Rh, so thresholds that produce it may be too high.", "ωB97M-V": 1.84, "PBE0-D3(BJ)": 1.73, "r²SCAN-D4": 1.84, "B2GP-PLYP-D3(BJ)": 1.74, "CCSD(T)": 1.75}, {"member": "e⁻ + Rh(NMe2)2 → Rh(NMe2) + NMe2⁻", "note": "ωB97M-V is 0.43 eV from CCSD(T) for this value, so the main value is unsure.", "ωB97M-V": 2.03, "PBE0-D3(BJ)": 2.2, "r²SCAN-D4": 2.34, "B2GP-PLYP-D3(BJ)": 2.43, "CCSD(T)": 2.47}, {"member": "e⁻ + Rh(NMe2)3 → Rh(NMe2)2 + NMe2⁻", "ωB97M-V": 1.8, "PBE0-D3(BJ)": 2.0, "r²SCAN-D4": 2.15, "B2GP-PLYP-D3(BJ)": 2.28}], "agreement": {"margin": 0.05, "all methods": {"on_each_member's_sign": {"agree": 3, "disagree": 0}, "on_each_pair's_order": {"agree": 2, "disagree": 0, "too_close_to_tell": 1}}, "PBE0-D3(BJ) against ωB97M-V": {"on_each_member's_sign": {"agree": 3, "disagree": 0}, "on_each_pair's_order": {"agree": 2, "disagree": 0, "too_close_to_tell": 1}, "mean_difference": 0.0867, "mean_absolute_difference_as_percent_of_the_mean_size": 8.5, "mean_absolute_difference_in_changes_between_members_as_percent_of_their_mean_size": 134.8}, "r²SCAN-D4 against ωB97M-V": {"on_each_member's_sign": {"agree": 3, "disagree": 0}, "on_each_pair's_order": {"agree": 2, "disagree": 0, "too_close_to_tell": 1}, "mean_difference": 0.22, "mean_absolute_difference_as_percent_of_the_mean_size": 11.6, "mean_absolute_difference_in_changes_between_members_as_percent_of_their_mean_size": 152.2}, "B2GP-PLYP-D3(BJ) against ωB97M-V": {"on_each_member's_sign": {"agree": 3, "disagree": 0}, "on_each_pair's_order": {"agree": 2, "disagree": 0, "too_close_to_tell": 1}, "mean_difference": 0.26, "mean_absolute_difference_as_percent_of_the_mean_size": 17.3, "mean_absolute_difference_in_changes_between_members_as_percent_of_their_mean_size": 252.2}, "CCSD(T) against ωB97M-V": {"on_each_member's_sign": {"agree": 2, "disagree": 0}, "on_each_pair's_order": {"agree": 1, "disagree": 0}, "mean_difference": 0.175, "mean_absolute_difference_as_percent_of_the_mean_size": 13.7, "mean_absolute_difference_in_changes_between_members_as_percent_of_their_mean_size": 278.9}}}, {"quantity": "the threshold at 0 K of dissociative ionisation, in eV", "methods_and_checks": ["A threshold is the least energy that an electron has to bring for the parts at rest, with no barrier or resonance calculated, and a negative one means that the step gives out energy. Single points in PySCF, in a triple-zeta basis with diffuse functions (quadruple zeta for CCSD(T)), on ωB97X-D3(BJ) structures, with a shared spin–orbit shift and, unless the value is vertical, zero-point energy. A member may never have been made. Each ion has the lowest form that any start reached. Other isomers weren't searched for, and may lie lower. The check that follows covers only the members that are marked as within it. On 16 measured thresholds of dissociative ionisation (of halomethanes, three hydrides and three carbonyls), ωB97M-V is off by a mean of 0.25 eV (2.1%), which passes the limit of 3% that was set beforehand, as do its trends."], "members": [{"member": "e⁻ + Rh(NMe2) → Rh⁺ + NMe2 + 2 e⁻", "note": "One determinant may give only part of the spin–orbit lowering of the free Rh⁺, so thresholds that produce it may be too high.", "ωB97M-V": 9.41, "PBE0-D3(BJ)": 9.65, "r²SCAN-D4": 9.95, "B2GP-PLYP-D3(BJ)": 9.6, "CCSD(T)": 9.7}, {"member": "e⁻ + Rh(NMe2)2 → Rh(NMe2)⁺ + NMe2 + 2 e⁻", "note": "ωB97M-V is 0.56 eV from CCSD(T) for this value, so the main value is unsure. CCSD(T) is unsure, since its triples move it by 0.74 eV for this value. Its own record has more doubts.", "ωB97M-V": 9.24, "PBE0-D3(BJ)": 9.27, "r²SCAN-D4": 9.45, "B2GP-PLYP-D3(BJ)": 9.66, "CCSD(T)": 9.8}, {"member": "e⁻ + Rh(NMe2)3 → Rh(NMe2)2⁺ + NMe2 + 2 e⁻", "note": "The methods disagree on the spin of Rh(NMe2)2⁺: the triplet is lower in B2GP-PLYP-D3(BJ), by up to 0.07 eV. The relaxed Rh(NMe2)2⁺ is taken as the singlet in every method. The double hybrid lies 0.84 eV outside the other functionals' range for this value. Either side may be wrong, as where one determinant describes a species badly. Its own record has more doubts.", "ωB97M-V": 9.03, "PBE0-D3(BJ)": 8.99, "r²SCAN-D4": 9.03, "B2GP-PLYP-D3(BJ)": 9.88}], "agreement": {"margin": 0.05, "all methods": {"on_each_member's_sign": {"agree": 3, "disagree": 0}, "on_each_pair's_order": {"agree": 0, "disagree": 3}}, "PBE0-D3(BJ) against ωB97M-V": {"on_each_member's_sign": {"agree": 3, "disagree": 0}, "on_each_pair's_order": {"agree": 3, "disagree": 0}, "mean_difference": 0.0767, "mean_absolute_difference_as_percent_of_the_mean_size": 1.1, "mean_absolute_difference_in_changes_between_members_as_percent_of_their_mean_size": 73.7}, "r²SCAN-D4 against ωB97M-V": {"on_each_member's_sign": {"agree": 3, "disagree": 0}, "on_each_pair's_order": {"agree": 3, "disagree": 0}, "mean_difference": 0.25, "mean_absolute_difference_as_percent_of_the_mean_size": 2.7, "mean_absolute_difference_in_changes_between_members_as_percent_of_their_mean_size": 142.1}, "B2GP-PLYP-D3(BJ) against ωB97M-V": {"on_each_member's_sign": {"agree": 3, "disagree": 0}, "on_each_pair's_order": {"agree": 0, "disagree": 3}, "mean_difference": 0.487, "mean_absolute_difference_as_percent_of_the_mean_size": 5.3, "mean_absolute_difference_in_changes_between_members_as_percent_of_their_mean_size": 173.7}, "CCSD(T) against ωB97M-V": {"on_each_member's_sign": {"agree": 2, "disagree": 0}, "on_each_pair's_order": {"agree": 0, "disagree": 1}, "mean_difference": 0.425, "mean_absolute_difference_as_percent_of_the_mean_size": 4.6, "mean_absolute_difference_in_changes_between_members_as_percent_of_their_mean_size": 158.8}}}, {"quantity": "the threshold at 0 K of dissociative attachment, with the electron on what remains, in eV", "methods_and_checks": ["A threshold is the least energy that an electron has to bring for the parts at rest, with no barrier or resonance calculated, and a negative one means that the step gives out energy. Single points in PySCF, in a triple-zeta basis with diffuse functions (quadruple zeta for CCSD(T)), on ωB97X-D3(BJ) structures, with a shared spin–orbit shift and, unless the value is vertical, zero-point energy. A member may never have been made. Each ion has the lowest form that any start reached. Other isomers weren't searched for, and may lie lower. Thresholds of attachment aren't checked against measurements."], "members": [{"member": "e⁻ + Rh(NMe2) → Rh⁻ + NMe2", "note": "One determinant may give only part of the spin–orbit lowering of the free Rh⁻, so thresholds that produce it may be too high.", "ωB97M-V": 1.3, "PBE0-D3(BJ)": 1.21, "r²SCAN-D4": 1.24, "B2GP-PLYP-D3(BJ)": 1.23, "CCSD(T)": 1.12}, {"member": "e⁻ + Rh(NMe2)2 → Rh(NMe2)⁻ + NMe2", "note": "In ωB97M-V, Rh(NMe2)⁻ is a mixture of spins (⟨S²⟩ is 1.12, against 0.75 for a pure doublet), and no energy is corrected for that.", "ωB97M-V": 1.89, "PBE0-D3(BJ)": 1.95, "r²SCAN-D4": 1.97, "B2GP-PLYP-D3(BJ)": 2.31, "CCSD(T)": 2.16}, {"member": "e⁻ + Rh(NMe2)3 → Rh(NMe2)2⁻ + NMe2", "note": "The methods disagree on the spin of Rh(NMe2)2⁻: the triplet is lower in ωB97M-V, by up to 0.03 eV. The relaxed Rh(NMe2)2⁻ is taken as the singlet in every method. In ωB97M-V, Rh(NMe2)2⁻ is a mixture of spins (⟨S²⟩ is 0.53, against 0.00 for a pure singlet), and no energy is corrected for that.", "ωB97M-V": 1.21, "PBE0-D3(BJ)": 1.44, "r²SCAN-D4": 1.55, "B2GP-PLYP-D3(BJ)": 1.88}], "agreement": {"margin": 0.05, "all methods": {"on_each_member's_sign": {"agree": 3, "disagree": 0}, "on_each_pair's_order": {"agree": 2, "disagree": 1}}, "PBE0-D3(BJ) against ωB97M-V": {"on_each_member's_sign": {"agree": 3, "disagree": 0}, "on_each_pair's_order": {"agree": 2, "disagree": 1}, "mean_difference": 0.0667, "mean_absolute_difference_as_percent_of_the_mean_size": 8.6, "mean_absolute_difference_in_changes_between_members_as_percent_of_their_mean_size": 47.1}, "r²SCAN-D4 against ωB97M-V": {"on_each_member's_sign": {"agree": 3, "disagree": 0}, "on_each_pair's_order": {"agree": 2, "disagree": 1}, "mean_difference": 0.12, "mean_absolute_difference_as_percent_of_the_mean_size": 10.9, "mean_absolute_difference_in_changes_between_members_as_percent_of_their_mean_size": 58.8}, "B2GP-PLYP-D3(BJ) against ωB97M-V": {"on_each_member's_sign": {"agree": 3, "disagree": 0}, "on_each_pair's_order": {"agree": 2, "disagree": 1}, "mean_difference": 0.34, "mean_absolute_difference_as_percent_of_the_mean_size": 26.4, "mean_absolute_difference_in_changes_between_members_as_percent_of_their_mean_size": 108.8}, "CCSD(T) against ωB97M-V": {"on_each_member's_sign": {"agree": 2, "disagree": 0}, "on_each_pair's_order": {"agree": 1, "disagree": 0}, "mean_difference": 0.045, "mean_absolute_difference_as_percent_of_the_mean_size": 14.1, "mean_absolute_difference_in_changes_between_members_as_percent_of_their_mean_size": 76.3}}}]}